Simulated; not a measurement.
{"formula": "InNbO4", "space_group": "C2/m", "property": "point defect", "of": {"defect": "O vacancy", "site": ["O", "4i", 0.1312, 0, 0.9877]}, "method": {"name": "HSE06 supercell at one k-point, with the atoms held where r²SCAN left them after a search in PBEsol, and corrected for its size, with a higher spin's energy counted from its closed shell's by a second code", "program": "VASP 6.6.1, with our DFT code for the band gap and the permittivities, our DFT code for the energy of a higher spin against its closed shell, and pydefect 0.10.1 for the correction", "known_error": "Seven anion vacancies' levels were 0.5 eV from measured ones on average. None of those checks against measurement had a state whose energy was counted from its closed shell's by a second code, as one is here."}, "notes": ["The remaining notes are on the crystal's structure and ground state.", "In a wide-gap oxide of Ti, V, Nb, Ta, Mo or W, the gap in r²SCAN is typically 0 to 15% below the measured edge of absorption, by our tests."], "caution": "Some of these results are doubtful; see the notes after them.", "structure": {"cell": {"a": 13.252, "b": 3.89, "c": 6.967, "beta": 107.35}, "sites": [["In", "4i", 0.1942, 0, 0.2986], ["Nb", "4i", 0.0985, 0, 0.7177], ["O", "4i", 0.0502, 0, 0.3695], ["O", "4i", 0.1312, 0, 0.9877], ["O", "4i", 0.2468, 0, 0.6472], ["O", "4i", 0.3731, 0, 0.3051]], "relaxed_in": "r²SCAN", "starting_structure": "a calculated one from the Open Quantum Materials Database"}, "values": {"host_band_gap_eV": 5.05, "stable_charges": [2, 0, -1, -2], "transition_levels": [{"charges": "+2/0", "above_valence_band_eV": 2.92, "below_conduction_band_eV": 2.13}, {"charges": "0/-1", "above_valence_band_eV": 3.87, "below_conduction_band_eV": 1.18}, {"charges": "-1/-2", "above_valence_band_eV": 4.46, "below_conduction_band_eV": 0.59}]}, "ground_state": {"method": "r²SCAN", "program": "our DFT code", "energy_above_hull_meV_per_atom": 45, "magnetic_order": "none"}, "notes_on_the_results": {"notes": ["Charges from +2 to −2 were calculated, in a supercell of 72 atoms whose images lie 9.9 Å apart. There, at one mean-value k-point, away from Γ, VASP relaxed 14 defect structures with PBEsol, and then, with r²SCAN, the best at each charge that the defect held. A relaxation stops, often at its first step in the second functional, once it is predicted to gain under 4 meV more in the first or 8 meV in the second, and that gain is counted. One that runs out of steps may have up to 50 meV left. The size correction (after Kumagai and Oba) uses a static permittivity of 11 to 32 by axis. Of three sites it is on the one that is lowest at a charge of +2, by 0.13 and 0.38 eV in PBEsol. Its other charges were started only there, and on another site its levels may differ. Of the four sites that O has, only three were calculated.", "VASP then ran HSE06 on five of the defect's structures and on the perfect cell, with the atoms held. Those are the states that were stable in r²SCAN or might become so, and the hybrid hasn't tested any other charge. The valence-band top is the perfect cell's highest level, moved by r²SCAN's step from its k-point to the true top, and the gap of 5.1 eV is HSE06's by our DFT code.", "As the Fermi level rises through the gap, the defect's charge goes from +2 to 0, then −1, then −2. (+2/0) lies 2.92 eV above the valence-band top and 2.13 eV below the conduction-band bottom. It takes more than one electron at once (negative U), and there the charge +1 lies 0.40 eV higher. (0/−1) lies 3.87 eV above the valence-band top and 1.18 eV below the conduction-band bottom. (−1/−2) lies 4.46 eV above the valence-band top and 0.59 eV below the conduction-band bottom.", "At a charge of +2, its nearest Nb (at first 1.80 Å away) moves about 0.45 Å outwards, and its nearest In (at first 2.08 Å away) moves about 0.2 Å outwards. At a charge of 0, its nearest Nb (at first 1.80 Å away) moves about 0.05 Å outwards, and its nearest In (at first 2.08 Å away) moves about 0.8 Å inwards. At a charge of −1, with one unpaired electron and 77% of the atoms' spin on one Nb, its nearest Nb (at first 1.80 Å away) moves by under 0.05 Å on average, and its nearest In (at first 2.08 Å away) moves about 0.8 Å inwards. At a charge of −2, with two unpaired electrons and 68% of the atoms' spin on one Nb, its nearest Nb (at first 1.80 Å away) moves by under 0.05 Å on average, and its nearest In (at first 2.08 Å away) moves about 0.9 Å inwards.", "Where a closed shell's last filled and first empty orbitals lay close in energy and were at least partly localised, our DFT code relaxed it in r²SCAN both without spin and as a triplet. For the charge of −2, where they lay 0.06 eV apart, the triplet was then relaxed in VASP too, and there it lies 0.39 eV lower than the closed shell, and so takes its place. Our DFT code then ran HSE06 on both spins, each held at its own structure in r²SCAN. The higher spin's energy is VASP's for the closed shell plus our DFT code's difference, and its atoms' spins are our DFT code's, by Hirshfeld's partition. In HSE06 the triplet at −2 is 0.67 eV lower than the closed shell, and takes its place. No state with opposed spins and no net moment was sought.", "At a charge of −2, HSE06 leaves a force of 0.8 eV/Å, net of any in the perfect cell, on an atom, so that state might gain up to some tenths of an eV by relaxing.", "Each charge's spin was chosen at a k-point that splits degenerate levels, and in PBEsol unless another came close there or a triplet was run as above, so a higher one may be the true one.", "In the study in r²SCAN, the last electron at a charge of −2 is bound hardly more deeply, if at all, than one that traps itself in the perfect crystal, which gains 0.53 eV with its self-interaction avoided. So it may belong or pass to the host, and that charge may not be stable. In such a compound of Nb, HSE06's gap may be too wide as well as too narrow, and the levels' depths err with it.", "The remaining notes are on the crystal's structure and ground state.", "The crystal lies 45 meV per atom above another structure of this formula, a measured one (COD 1524100) in space group P2/c."]}, "run_times": {"this_property": ["Our DFT code, r²SCAN single point (12 atoms, 72 k-points): 7 s on 4 vCPUs (Intel Xeon).", "Our DFT code, HSE06 single point with band energies (12 atoms, 36 k-points, bands at 5 k-points): 40 s on 16 vCPUs (Intel Xeon).", "Our DFT code, r²SCAN single point with band energies (12 atoms, 135 k-points, bands at 4 k-points): 13 s on 4 vCPUs (Intel Xeon).", "Our DFT code, r²SCAN DFPT Γ-point phonons, permittivity and Born charges with their ground state (12 atoms, 72 k-points, further k-points of its own for the field's response): 22 s on 16 vCPUs (AMD EPYC).", "pydefect, finite-size charge corrections, 22 runs: 2 to 4 s each on 4 vCPUs, summing to 51 s.", "Our DFT code, r²SCAN relaxation of a supercell's atoms, to compare its spins, 2 runs (71 atoms, 1 k-point): 1.9 min (4 steps) and 11 min (spin-polarised, 5 steps) on 4 vCPUs (Intel Xeon).", "Our DFT code, HSE06 single point of a supercell, to compare its spins, 2 runs (71 atoms, 1 k-point): 6.4 min and 13 min (spin-polarised) on 4 vCPUs (Intel Xeon).", "Its runs, timed or not, include those on the perfect crystal, and the semilocal search for the defect's structures."]}}